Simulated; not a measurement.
{"material": "V(110) on Al₂O₃(11−20) (corundum structure)", "family": "metal films on oxides and halides", "design": {"metal": "V(110)", "substrate": "Al2O3(11-20)"}, "interface": "V(110) on Al₂O₃(11−20) (corundum structure)", "metal_structure": "bcc", "model": "A clean film on a clean face, at 0 K. It is strained to a common cell with at least six of its atoms to a layer, and never to a smaller one or a multiple of that, even where the two lattices match, so it usually meets the face at many different sites. The work of adhesion is the work to part them, or twice the metal's surface energy if that is less. The contact angle follows from it by the Young–Dupré equation.", "method": "r²SCAN+rVV10 with PAW at 450 eV, in the DFT code. The learned potential PET-MAD searched for the face's reconstruction and the film's placing, and DFT relaxed the lowest that it found, with the ceramic's lower half held and the film's outer layers rigid. There is no dipole correction. Each material's crystal and surface energy, and an insulator's band edges, were calculated once beforehand, and aren't among this design's timed runs.", "check_against_measurements": {"summary": "The work of adhesion was compared with published wetting, mostly read at second hand (Harding 1970, Ogino 1973, Li 1992, Gladkikh 2015, and others). Nearly all is of liquid drops, whose works were divided by 0.78, the median ratio of the liquids' measured tensions to the calculated surface energies. On 46 pairs, changes were 0.73 J/m² off, against 0.84 for predicting none, but changes of substrate alone were no better than predicting none, and Fe, Co and Ni on silica came out about 1 J/m² too low. So the least change is supported only for a change of metal. A single contact angle, fitted to all pairs, does better, at 0.60. Pairs that reacted in the laboratory were left out, though some are allowed here, such as Ti on MgO. The angle was not scored, and the height and the barrier are unchecked. Three pairs that were found later, on Y₂O₃ and BaTiO₃, were missed by 0.4 to 0.6 J/m², and leave those figures nearly as they are. Only 16 of the listed crystals were compared, so the rest are unchecked, as are films of Sb, Bi and compounds.", "properties": {"work of adhesion": {"bar": "missed, with an error in a change of 0.73 J/m² where at most 0.45 was allowed, and 73% of signs right where 80% were needed", "least_change_taken_as_resolved": "0.8 J/m²"}}, "failed": {"a work of adhesion's change between two substrates": "an error in a change of 0.68 J/m², against a bar of 0.45 and 0.60 for predicting no change"}}, "known_limit": "The work to part is the strained film's, while the metal's surface energy is the unstrained one. The contact angle, the cap on the work of adhesion and any interface energy therefore mix the two, and may be biased where the strain changes the film's area by over 5%, as it does in this cell. The size of that bias wasn't calculated.", "work_of_adhesion_J_per_m2": 2.59, "work_to_part_J_per_m2": 2.59, "work_to_part_before_sides_relax_J_per_m2": 4.51, "work_to_part_by_PET_MAD_J_per_m2": 2.2, "given_back_as_sides_relax_J_per_m2": {"film": 0.45, "ceramic": 1.47}, "contact_angle_degrees": 96, "metal_surface_energy_J_per_m2": 2.92, "ceramic_surface_energy_mean_of_both_faces_J_per_m2": 2.51, "first_layer_above_highest_ceramic_atom_angstrom": 1.51, "first_layer_to_nearest_ceramic_atom": {"V–O": {"least_angstrom": 2.0, "mean_angstrom": 2.15, "film_atoms": 12, "film_atoms_near_the_least": 12, "near_means_within_angstrom": 0.35}, "V–Al": {"least_angstrom": 2.51, "mean_angstrom": 2.73, "film_atoms": 12, "film_atoms_near_the_least": 10, "near_means_within_angstrom": 0.35}}, "in_the_top_angstrom_of_a_cell_of_the_bare_face": "3 O and 4 Al", "area_angstrom2": 71.2, "film_principal_strains": [0.0181, -0.0697], "angle_as_laid_between_film_shortest_in_plane_bond_and_face_shortest_repeat_degrees": 0.0, "k_mesh": [5, 2, 1], "electron_barrier_with_HSE06_edges_eV": 2.71, "ceramic_HSE06_gap_on_its_mesh_eV": 8.16, "barrier_range_over_the_middle_atoms_eV": 0.4, "barrier_definition": "The bulk's HSE06 conduction edge, lined up on the electrostatic potential at the slab's middle atoms, less the slab's r²SCAN+rVV10 Fermi level. The range is the span of those atoms' line-ups. That span is between single sites of a thin, relaxed slab, and isn't the mean's error. In 173 test designs the innermost atoms alone moved the mean by at most about 0.25 eV.", "bulk_HSE06_and_r2SCAN_edges_seconds_on_16_CPUs": 27, "structure_relaxed_by_PET_MAD": {"cell_angstrom": [[0.521, 5.094, 0.0], [-13.972, 0.0, 0.0], [0.0, 0.0, 28.056]], "elements": ["O", "O", "O", "O", "O", "O", "Al", "Al", "Al", "Al", "Al", "Al", "Al", "Al", "O", "O", "O", "O", "O", "O", "O", "O", "O", "O", "O", "O", "Al", "Al", "Al", "Al", "Al", "Al", "Al", "Al", "O", "O", "O", "O", "O", "O", "O", "O", "O", "O", "O", "O", "Al", "Al", "Al", "Al", "Al", "Al", "Al", "Al", "O", "O", "O", "O", "O", "O", "O", "O", "O", "O", "O", "O", "Al", "Al", "Al", "Al", "Al", "Al", "Al", "Al", "O", "O", "O", "O", "O", "O", "V", "V", "V", "V", "V", "V", "V", "V", "V", "V", "V", "V", "V", "V", "V", "V", "V", "V", "V", "V", "V", "V", "V", "V", "V", "V", "V", "V", "V", "V", "V", "V", "V", "V", "V", "V", "V", "V", "V", "V", "V", "V", "V", "V", "V", "V", "V", "V"], "positions_angstrom": [[-1.228, 5.091, 5.5], [-8.213, 5.091, 5.5], [-4.003, 1.808, 5.752], [-10.989, 1.808, 5.752], [-5.955, 3.285, 5.753], [-12.941, 3.285, 5.753], [-2.392, 1.327, 6.387], [-9.378, 1.327, 6.387], [-0.582, 3.762, 6.388], [-7.568, 3.762, 6.388], [-4.218, 3.486, 6.476], [-11.204, 3.486, 6.476], [-5.741, 1.606, 6.475], [-12.727, 1.606, 6.475], [-0.517, 1.777, 7.044], [-7.503, 1.777, 7.044], [-2.457, 3.316, 7.046], [-9.443, 3.316, 7.046], [-4.719, 5.094, 7.277], [-11.705, 5.094, 7.277], [-4.98, 2.546, 7.971], [-11.966, 2.546, 7.971], [-0.229, 4.333, 8.097], [-7.215, 4.333, 8.097], [-2.744, 0.761, 8.097], [-9.729, 0.761, 8.097], [-5.553, 4.073, 8.82], [-12.538, 4.073, 8.82], [-4.406, 1.021, 8.821], [-11.392, 1.021, 8.821], [-0.939, 1.064, 8.76], [-7.925, 1.064, 8.76], [-2.034, 4.03, 8.76], [-9.02, 4.03, 8.76], [-6.23, 0.78, 9.521], [-13.216, 0.78, 9.521], [-3.728, 4.314, 9.521], [-10.714, 4.314, 9.521], [-1.486, 2.547, 9.713], [-8.472, 2.547, 9.713], [-1.75, -0.004, 10.261], [-8.732, 0.007, 10.265], [-3.998, 1.745, 10.469], [-10.983, 1.757, 10.49], [-5.959, 3.339, 10.478], [-12.948, 3.348, 10.494], [-2.315, 1.49, 11.154], [-9.293, 1.516, 11.148], [-0.687, 3.584, 11.155], [-7.655, 3.598, 11.148], [-4.156, 3.584, 11.176], [-11.148, 3.614, 11.212], [-5.774, 1.483, 11.186], [-12.777, 1.496, 11.201], [-0.496, 1.752, 11.908], [-7.461, 1.785, 11.893], [-2.485, 3.303, 11.901], [-9.452, 3.344, 11.939], [-4.736, 5.064, 12.182], [-11.706, 5.106, 12.229], [-4.976, 2.492, 12.64], [-11.968, 2.555, 12.665], [-0.259, 4.306, 12.832], [-7.208, 4.338, 12.815], [-2.756, 0.712, 12.803], [-9.684, 0.8, 12.825], [-5.557, 3.94, 13.556], [-12.6, 3.99, 13.617], [-4.391, 1.038, 13.659], [-11.336, 1.136, 13.662], [-1.018, 1.033, 13.511], [-7.925, 1.069, 13.481], [-2.019, 4.033, 13.572], [-8.928, 4.098, 13.588], [-6.301, 0.746, 14.441], [-13.412, 0.739, 14.47], [-3.706, 4.268, 14.362], [-10.559, 4.429, 14.422], [-1.634, 2.477, 14.366], [-8.412, 2.566, 14.5], [-2.784, 4.972, 16.113], [-2.585, 7.438, 15.917], [-4.947, 6.933, 16.06], [-7.366, 6.157, 16.02], [-9.68, 5.461, 16.097], [-12.009, 4.729, 16.065], [-14.35, 5.247, 16.158], [-5.215, 4.339, 16.026], [-7.562, 3.621, 16.073], [-9.497, 7.965, 15.91], [-11.872, 7.334, 16.06], [-14.181, 7.989, 16.063], [-1.775, 3.654, 18.227], [-1.493, 6.222, 18.216], [-3.866, 5.765, 18.206], [-6.243, 5.225, 18.217], [-8.62, 4.646, 18.228], [-10.975, 4.108, 18.249], [-13.365, 3.879, 18.257], [-3.6, 8.308, 18.198], [-5.985, 7.774, 18.214], [-8.367, 7.196, 18.188], [-10.729, 6.664, 18.222], [-13.094, 6.422, 18.242], [-2.815, 4.545, 20.452], [-2.555, 7.092, 20.452], [-4.927, 6.667, 20.452], [-7.299, 6.243, 20.452], [-9.671, 5.818, 20.452], [-12.043, 5.394, 20.452], [-14.415, 4.969, 20.452], [-5.187, 4.12, 20.452], [-7.559, 3.696, 20.452], [-9.411, 8.365, 20.452], [-11.783, 7.941, 20.452], [-14.155, 7.516, 20.452], [-1.759, 3.484, 22.556], [-1.499, 6.03, 22.556], [-3.871, 5.606, 22.556], [-6.243, 5.182, 22.556], [-8.615, 4.757, 22.556], [-10.987, 4.332, 22.556], [-13.359, 3.908, 22.556], [-3.611, 8.153, 22.556], [-5.983, 7.728, 22.556], [-8.355, 7.304, 22.556], [-10.727, 6.88, 22.556], [-13.099, 6.455, 22.556]]}, "structure_relaxed_by_DFT": {"cell_angstrom": [[0.521, 5.094, 0.0], [-13.972, 0.0, 0.0], [0.0, 0.0, 28.056]], "elements": ["O", "O", "O", "O", "O", "O", "Al", "Al", "Al", "Al", "Al", "Al", "Al", "Al", "O", "O", "O", "O", "O", "O", "O", "O", "O", "O", "O", "O", "Al", "Al", "Al", "Al", "Al", "Al", "Al", "Al", "O", "O", "O", "O", "O", "O", "O", "O", "O", "O", "O", "O", "Al", "Al", "Al", "Al", "Al", "Al", "Al", "Al", "O", "O", "O", "O", "O", "O", "O", "O", "O", "O", "O", "O", "Al", "Al", "Al", "Al", "Al", "Al", "Al", "Al", "O", "O", "O", "O", "O", "O", "V", "V", "V", "V", "V", "V", "V", "V", "V", "V", "V", "V", "V", "V", "V", "V", "V", "V", "V", "V", "V", "V", "V", "V", "V", "V", "V", "V", "V", "V", "V", "V", "V", "V", "V", "V", "V", "V", "V", "V", "V", "V", "V", "V", "V", "V", "V", "V"], "positions_angstrom": [[-1.228, 5.091, 5.5], [-8.213, 5.091, 5.5], [-4.003, 1.808, 5.752], [-10.989, 1.808, 5.752], [-5.955, 3.285, 5.753], [-12.941, 3.285, 5.753], [-2.392, 1.327, 6.387], [-9.378, 1.327, 6.387], [-0.582, 3.762, 6.388], [-7.568, 3.762, 6.388], [-4.218, 3.486, 6.476], [-11.204, 3.486, 6.476], [-5.741, 1.606, 6.475], [-12.727, 1.606, 6.475], [-0.517, 1.777, 7.044], [-7.503, 1.777, 7.044], [-2.457, 3.316, 7.046], [-9.443, 3.316, 7.046], [-4.719, 5.094, 7.277], [-11.705, 5.094, 7.277], [-4.98, 2.546, 7.971], [-11.966, 2.546, 7.971], [-0.229, 4.333, 8.097], [-7.215, 4.333, 8.097], [-2.744, 0.761, 8.097], [-9.729, 0.761, 8.097], [-5.553, 4.073, 8.82], [-12.538, 4.073, 8.82], [-4.406, 1.021, 8.821], [-11.392, 1.021, 8.821], [-0.939, 1.064, 8.76], [-7.925, 1.064, 8.76], [-2.034, 4.03, 8.76], [-9.02, 4.03, 8.76], [-6.23, 0.78, 9.521], [-13.216, 0.78, 9.521], [-3.728, 4.314, 9.521], [-10.714, 4.314, 9.521], [-1.486, 2.547, 9.713], [-8.472, 2.547, 9.713], [-1.749, -0.005, 10.25], [-8.731, 0.007, 10.249], [-3.993, 1.751, 10.456], [-10.978, 1.761, 10.462], [-5.963, 3.337, 10.461], [-12.954, 3.343, 10.466], [-2.32, 1.49, 11.153], [-9.292, 1.515, 11.151], [-0.678, 3.585, 11.158], [-7.649, 3.601, 11.154], [-4.163, 3.589, 11.199], [-11.156, 3.618, 11.208], [-5.78, 1.482, 11.2], [-12.762, 1.498, 11.196], [-0.488, 1.763, 11.883], [-7.47, 1.788, 11.896], [-2.475, 3.299, 11.916], [-9.461, 3.346, 11.911], [-4.728, 5.07, 12.181], [-11.711, 5.106, 12.195], [-4.975, 2.505, 12.612], [-11.96, 2.561, 12.619], [-0.246, 4.295, 12.817], [-7.218, 4.34, 12.793], [-2.736, 0.733, 12.788], [-9.704, 0.809, 12.797], [-5.585, 3.922, 13.588], [-12.582, 3.969, 13.634], [-4.377, 1.058, 13.656], [-11.358, 1.151, 13.65], [-0.986, 1.013, 13.457], [-7.95, 1.066, 13.502], [-1.998, 3.999, 13.587], [-8.965, 4.104, 13.535], [-6.308, 0.786, 14.443], [-13.344, 0.83, 14.416], [-3.67, 4.256, 14.384], [-10.565, 4.473, 14.427], [-1.554, 2.423, 14.49], [-8.443, 2.606, 14.494], [-2.821, 5.07, 16.076], [-2.635, 7.513, 15.933], [-4.973, 7.0, 16.008], [-7.362, 6.277, 16.035], [-9.684, 5.595, 16.036], [-12.109, 4.762, 16.034], [-14.402, 5.795, 16.012], [-5.232, 4.397, 16.026], [-7.584, 3.743, 16.007], [-9.518, 8.07, 15.921], [-11.928, 7.366, 15.971], [-14.094, 8.384, 16.041], [-1.821, 3.837, 18.23], [-1.549, 6.387, 18.214], [-3.901, 5.884, 18.197], [-6.296, 5.351, 18.203], [-8.644, 4.81, 18.2], [-10.991, 4.315, 18.236], [-13.387, 4.054, 18.196], [-3.643, 8.416, 18.165], [-6.027, 7.901, 18.202], [-8.422, 7.365, 18.167], [-10.756, 6.869, 18.215], [-13.134, 6.61, 18.184], [-2.858, 4.709, 20.38], [-2.598, 7.256, 20.38], [-4.97, 6.832, 20.38], [-7.342, 6.407, 20.38], [-9.714, 5.983, 20.38], [-12.086, 5.558, 20.38], [-14.458, 5.134, 20.38], [-5.23, 4.285, 20.38], [-7.602, 3.86, 20.38], [-9.453, 8.53, 20.38], [-11.825, 8.105, 20.38], [-14.197, 7.681, 20.38], [-1.802, 3.648, 22.484], [-1.542, 6.195, 22.484], [-3.914, 5.77, 22.484], [-6.286, 5.346, 22.484], [-8.658, 4.922, 22.484], [-11.03, 4.497, 22.484], [-13.402, 4.072, 22.484], [-3.653, 8.318, 22.484], [-6.025, 7.893, 22.484], [-8.397, 7.468, 22.484], [-10.769, 7.044, 22.484], [-13.141, 6.62, 22.484]]}, "run_times": ["search of a film's placings with PET-MAD (128 atoms): 95 s on 16 vCPUs (AMD EPYC).", "r²SCAN+rVV10 relaxation of a slab, 5 runs (48 to 128 atoms): 44 to 897 s each on 16 vCPUs (AMD EPYC, Intel Xeon).", "r²SCAN+rVV10 levels of a slab (128 atoms): 75 s on 16 vCPUs (Intel Xeon)."]}